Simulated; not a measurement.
{"formula": "Co2PdPt2", "space_group": "C2/m", "property": "magnetocrystalline anisotropy and orbital moments", "method": {"name": "r²SCAN with spin–orbit coupling, in the projected form, by second variation, summed by tetrahedra", "program": "dft", "known_error": "On 20 ferromagnetic metals in our tests, given their measured structures and orders, it had the measured easy direction for 16 and the anisotropy constant within a factor of two for 10, but another order can reverse its sign. r²SCAN has no unique form for spins that can tilt. On 60 random magnets with small cells, in the DFT code but with smearing, older PAW data and coarser k-meshes, the spin–orbit part in its multicollinear form, which we trust less, differed from the projected form's by a median of 21%, and had the other sign for 6. In the projected form, second variation came within 10% of self-consistent runs for 56 of the 58 of those that had both."}, "notes": ["The anisotropy is for 0 K, and includes the dipolar energy. We haven't tested the orbital moments against measurements.", "The remaining notes are on the crystal's structure and ground state.", "r²SCAN puts the magnetic metals Cr, Fe and Co too low in energy beside many of their compounds, so one that has been made can seem unstable, most of all where that element is among its competing phases.", "r²SCAN can give a metal moments that are too large, or that the real one lacks, and can choose the wrong order."], "caution": "Some of these results are doubtful; see the notes after them.", "structure": {"cell": {"a": 8.491, "b": 3.885, "c": 5.957, "beta": 135.42}, "sites": [["Co", "4i", 0.4064, 0, 0.21], ["Pd", "2a", 0, 0, 0], ["Pt", "4i", 0.2019, 0, 0.6143]], "relaxed_in": "r²SCAN", "starting_structure": "a calculated one from the Alexandria database"}, "values": {"anisotropy_constant_MJ_per_m3": 0.31, "anisotropy_energy_meV_per_magnetic_atom": 0.066, "easy_axis": "b", "hard_axis": "[0.43 0 1]", "direction_is_clear_of_the_k_point_error": false, "spin_magnetisation_T": 0.89, "orbital_moments_μB": {"spins along b": {"Co": 0.085, "Pd": 0.007, "Pt": 0.104}, "spins along [401]": {"Co": 0.074, "Pd": -0.01, "Pt": 0.114}}}, "ground_state": {"method": "r²SCAN", "program": "dft", "energy_above_hull_meV_per_atom": 51, "magnetic_order": "ferromagnetic"}, "notes_on_the_results": {"notes": ["Spin–orbit coupling is added to the collinear state by second variation. In r²SCAN the spin moments within atomic spheres are Co 2.22, Pd 0.27, Pt 0.40 μB. The magnetic atoms are taken to be those of Co.", "The easiest direction comes out as b. Spins along [401] cost 0.066 meV per magnetic atom more, and along [0.43 0 1], the hardest, 0.835. The barrier between the first two is K = 0.307 MJ/m³, to within about 0.163 from the k-points and how they are summed. K is too near its error, so which direction is easier isn't settled.", "In meV per magnetic atom, the energy along [401] less that along b is made of +0.056 from spin–orbit coupling in second variation with smearing, +0.002 from removing the smearing and +0.009 from the dipolar fields between the atoms (without a sample's shape). Half the change in each element's spin–orbit energy is Co +0.224, Pd −0.078, Pt +0.081. That splits what two elements cause together equally between them, and would add up to the first part if second order were exact. Here the shares add up to +0.227, which is far from it, so they are at best a rough guide to which element causes the anisotropy.", "Orbital moments are means over a site's atoms, projected on orthogonalised (Löwdin) atomic orbitals, in second variation, and positive where parallel to the atom's spin.", "The anisotropy field 2|K|/M would be 0.87 T and the hardness 0.70, but no field, magnetic hardness or energy product is given as a value, since K's sign isn't settled.", "The elements' parts add up to far more than the first part, as second order isn't enough, so second variation may be far off a self-consistent result.", "The dipolar part is summed over the spin density of the run without spin–orbit coupling. It leaves out each atom's field on itself, taking an atom to be all the points that lie nearest to it.", "In its projected form, r²SCAN sees the spin density only along the direction that is being tested, so a tilt of the spins away from that direction has no exchange field.", "The finest k-mesh has 18,225 points. The directions' energies are summed on it by tetrahedra, which have no smearing but converge more slowly with the k-mesh. The density, the spin and orbital moments and the elements' shares have a Gaussian smearing of 0.1 eV. The PAW data and the cutoff, of 627 eV, are the defaults of the DFT code."]}, "run_times": {"this_property": ["r²SCAN single point (5 atoms, 675 k-points, spin-polarised): 49 s on 4 vCPUs (Intel Xeon).", "NumPy and SciPy, dipolar sum over the spin density: 2 s on 4 vCPUs (Intel Xeon).", "r²SCAN single point with force-theorem magnetic anisotropy, continued from the converged state, 2 runs (5 atoms, 675 k-points, spin-polarised): 5.0 min (5,400-point k-mesh for the non-self-consistent bands) and 12 min (18,225-point k-mesh for the non-self-consistent bands) on 4 vCPUs (Intel Xeon).", "Together these used 73 vCPU-minutes."]}}